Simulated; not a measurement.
{"formula": "ZrTiRh2Sb2", "space_group": "Pm", "property": "electric field gradients and quadrupole couplings", "method": {"name": "r²SCAN", "program": "dft", "known_error": "In our tests on 74 crystals, 83 quadrupole couplings of various elements lay typically 10% from the measured ones, and within 25% four times in five, though small ones can be far off."}, "notes": ["The gradients are for atoms at rest. Vzz is the tensor's principal value of largest size. A coupling is the size of eQVzz/h, for the isotope's tabulated quadrupole moment Q (Stone, IAEA, INDC(NDS)-0833, 2021). A site's number counts its element's sites in the structure's order.", "Spin–orbit coupling is left out, which can move the gradients at and beside Sb. In our tests it moved some heavy elements' by next to nothing, and Bi's in Bi₂Se₃ by over half."], "caution": "Some of these results are doubtful; see the notes after them.", "structure": {"cell": {"a": 8.773, "b": 4.389, "c": 13.158, "beta": 109.46}, "sites": [["Zr", "1a", 0, 0, 0], ["Zr", "1a", 0.2509, 0, 0.4986], ["Zr", "1a", 0.5016, 0, 0.0001], ["Zr", "1b", 0.1245, 0.5, 0.7484], ["Ti", "1a", 0.7478, 0, 0.4965], ["Ti", "1b", 0.3767, 0.5, 0.2501], ["Ti", "1b", 0.6246, 0.5, 0.7463], ["Ti", "1b", 0.8748, 0.5, 0.2502], ["Rh", "1a", 0.1868, 0, 0.8744], ["Rh", "1a", 0.4409, 0, 0.3716], ["Rh", "1a", 0.687, 0, 0.8698], ["Rh", "1a", 0.9325, 0, 0.3728], ["Rh", "1b", 0.0641, 0.5, 0.13], ["Rh", "1b", 0.3191, 0.5, 0.6247], ["Rh", "1b", 0.567, 0.5, 0.1293], ["Rh", "1b", 0.8062, 0.5, 0.6197], ["Sb", "1a", 0.1258, 0, 0.2513], ["Sb", "1a", 0.3787, 0, 0.7489], ["Sb", "1a", 0.6266, 0, 0.2507], ["Sb", "1a", 0.8691, 0, 0.744], ["Sb", "1b", 0.2523, 0.5, 0.0038], ["Sb", "1b", 0.502, 0.5, 0.4955], ["Sb", "1b", 0.7505, 0.5, 0.9988], ["Sb", "1b", 0.9952, 0.5, 0.4967]], "relaxed_in": "r²SCAN", "starting_structure": "a calculated one from the Open Quantum Materials Database"}, "values": {"sites": {"Zr1": {"Vzz_1e21_V_per_m2": 0.35, "asymmetry": 0.54, "isotope": "91Zr", "quadrupole_coupling_size_MHz": 1.5, "highest_NQR_line_MHz": 0.427}, "Zr2": {"Vzz_1e21_V_per_m2": -0.96, "asymmetry": 0.15, "isotope": "91Zr", "quadrupole_coupling_size_MHz": 4.07, "highest_NQR_line_MHz": 1.22}, "Zr3": {"Vzz_1e21_V_per_m2": -0.77, "asymmetry": 0.4, "isotope": "91Zr", "quadrupole_coupling_size_MHz": 3.3, "highest_NQR_line_MHz": 0.961}, "Zr4": {"Vzz_1e21_V_per_m2": 0.64, "asymmetry": 0.05, "isotope": "91Zr", "quadrupole_coupling_size_MHz": 2.72, "highest_NQR_line_MHz": 0.817}, "Ti1": {"Vzz_1e21_V_per_m2": -0.31, "asymmetry": 0.1, "isotope": "49Ti", "quadrupole_coupling_size_MHz": 1.86, "highest_NQR_line_MHz": 0.398}, "Ti2": {"Vzz_1e21_V_per_m2": 0.23, "asymmetry": 0.19, "isotope": "49Ti", "quadrupole_coupling_size_MHz": 1.38, "highest_NQR_line_MHz": 0.296}, "Ti3": {"Vzz_1e21_V_per_m2": 0.38, "asymmetry": 0.36, "isotope": "49Ti", "quadrupole_coupling_size_MHz": 2.26, "highest_NQR_line_MHz": 0.479}, "Ti4": {"Vzz_1e21_V_per_m2": 0.46, "asymmetry": 0.63, "isotope": "49Ti", "quadrupole_coupling_size_MHz": 2.73, "highest_NQR_line_MHz": 0.559}, "Rh1": {"Vzz_1e21_V_per_m2": -0.35, "asymmetry": 0.62}, "Rh2": {"Vzz_1e21_V_per_m2": -2.16, "asymmetry": 0.12}, "Rh3": {"Vzz_1e21_V_per_m2": -2.85, "asymmetry": 0.71}, "Rh4": {"Vzz_1e21_V_per_m2": -2.14, "asymmetry": 0.2}, "Rh5": {"Vzz_1e21_V_per_m2": -2.77, "asymmetry": 0.92}, "Rh6": {"Vzz_1e21_V_per_m2": 2.86, "asymmetry": 0.09}, "Rh7": {"Vzz_1e21_V_per_m2": -2.89, "asymmetry": 0.81}, "Rh8": {"Vzz_1e21_V_per_m2": -1.96, "asymmetry": 0.08}, "Sb1": {"Vzz_1e21_V_per_m2": -5.02, "asymmetry": 0.47, "Vzz_axis": "at 56° to its shortest bond (to Rh)", "isotope": "121Sb", "quadrupole_coupling_size_MHz": 65.9, "highest_NQR_line_MHz": 19.0}, "Sb2": {"Vzz_1e21_V_per_m2": -3.27, "asymmetry": 0.22, "Vzz_axis": "at 31° to its shortest bond (to Rh)", "isotope": "121Sb", "quadrupole_coupling_size_MHz": 43.0, "highest_NQR_line_MHz": 12.8}, "Sb3": {"Vzz_1e21_V_per_m2": -2.64, "asymmetry": 0.84, "Vzz_axis": "at 54° to its shortest bond (to Rh)", "isotope": "121Sb", "quadrupole_coupling_size_MHz": 34.7, "highest_NQR_line_MHz": 9.42}, "Sb4": {"Vzz_1e21_V_per_m2": 2.42, "asymmetry": 0.53, "Vzz_axis": "at 85° to its shortest bond (to Rh)", "isotope": "121Sb", "quadrupole_coupling_size_MHz": 31.7, "highest_NQR_line_MHz": 9.07}, "Sb5": {"Vzz_1e21_V_per_m2": 2.6, "asymmetry": 0.18, "Vzz_axis": "at 55° to its shortest bond (to Rh)", "isotope": "121Sb", "quadrupole_coupling_size_MHz": 34.1, "highest_NQR_line_MHz": 10.2}, "Sb6": {"Vzz_1e21_V_per_m2": 2.6, "asymmetry": 0.97, "Vzz_axis": "along c", "isotope": "121Sb", "quadrupole_coupling_size_MHz": 34.1, "highest_NQR_line_MHz": 9.08}, "Sb7": {"Vzz_1e21_V_per_m2": 5.34, "asymmetry": 0.01, "Vzz_axis": "at 53° to its shortest bond (to Rh)", "isotope": "121Sb", "quadrupole_coupling_size_MHz": 70.1, "highest_NQR_line_MHz": 21.0}, "Sb8": {"Vzz_1e21_V_per_m2": 3.04, "asymmetry": 0.19, "Vzz_axis": "towards a neighbouring Rh", "isotope": "121Sb", "quadrupole_coupling_size_MHz": 40.0, "highest_NQR_line_MHz": 11.9}}}, "ground_state": {"method": "r²SCAN", "program": "dft", "energy_above_hull_meV_per_atom": 12, "magnetic_order": "none"}, "notes_on_the_results": {"notes": ["By Löwdin's projections, Sb1's p orbital along the axis of Vzz holds 1.24 electrons, and the two across it 1.24 each on average; Sb2's p orbital along the axis of Vzz holds 1.24 electrons, and the two across it 1.23 each on average; Sb7's p orbital along the axis of Vzz holds 1.23 electrons, and the two across it 1.24 each on average. These counts move charge from anions to cations, so they compare only between sites with like neighbours, and to about 0.03 electron. In our tests an imbalance of under 0.2 electron followed the gradient poorly.", "Where the asymmetry is near 1, Vzz's sign and axis say little.", "The remaining notes are on the crystal's structure and ground state.", "Without spin–orbit coupling, a narrow gap in r²SCAN of a compound of Sb, Te, Hg or Tl can be too wide as well as too narrow."]}, "run_times": {"this_property": ["r²SCAN single point with electric field gradients (24 atoms, 72 k-points): 37 s on 16 vCPUs (AMD EPYC).", "r²SCAN single point (24 atoms, 72 k-points): 59 s on 16 vCPUs (AMD EPYC).", "Together these used 26 vCPU-minutes."]}}